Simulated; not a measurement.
{"film": "amorphous GeSe", "gas": "HCl", "bond": "Ge–Se", "reaction": "Ge–Se + HCl → Ge–Cl + H–Se", "method": "Plane-wave PAW DFT in VASP 6.6.1, at Γ, in fixed periodic cells with one molecule and no spin. The learned potential PET-MAD, with D3(BJ), proposed paths from each bond's roomiest sides, chose the bonds that DFT repeats, and chose the optimiser's steps. r²SCAN+rVV10 converged every minimum and saddle on its own forces at 400 eV, and relaxed down both sides of each saddle. Vibrations, and the energies that an outcome or a doubt quotes, are also at those settings. The other energies are single points at those structures, at 600 eV and with harder PAW datasets for most non-metals, in r²SCAN+rVV10, r²SCAN, rev-vdW-DF2 and PBE0-D3(BJ), of which the last three may prefer other structures. The top and the products were also tried as a triplet and with opposed spins, in r²SCAN+rVV10.", "cells": "The film is modelled by 6 periodic cells, with no surface, which were chosen from 10 for a low energy and a wide gap. First a learned NEP potential quenched them from the melt at a median of about 0.5 K/ps under 0.3 GPa, and the learned PET-MAD-S 1.6 annealed those. r²SCAN, in an earlier build of our DFT code, then aged each by keeping whichever of over 100 local disturbances lowered it, and r²SCAN+rVV10 relaxed it to zero stress. This record uses 3 of them, with their atoms relaxed again in VASP.", "atoms_in_a_cell": {"Ge": 52, "Se": 52}, "check_against_measurements": "These reactions missed our check against the literature, which is thin, and covers only H₂O and H₂ at Si–O, Ge–O, Si–Si and Si–N. With zero-point energies, r²SCAN+rVV10's lowest energies of reaction were 0.5 to 1.6 eV under four measured enthalpies, in silica, a sodium silicate and amorphous silicon, with one sign right. That mean error of 1.1 eV, or 530% of their size, misses both our first mark of 35% and the looser 0.3 eV that replaced it. Looking afterwards, we found each measured value between our lowest and typical ones, so these quickly made cells' most strained bonds are probably weaker than those that such measurements see. Only two of three measured orders were right, as H₂ came out harder to free from silicon than from its nitride. Two barriers met their mark of 25% on average, which says little: H₂'s release from silicon was 36% too high, and SiO₂'s typical barrier for H₂O matched a value that a model only extrapolates from the growth of cracks.", "known_errors": "In 14 such reactions of small molecules, all four functionals put the top too low against CCSD(T), by 0.16 to 0.23 eV on average (12 to 18%). So their agreement doesn't bound the error, and a rate may be 10³ to 10⁴ times too high at 25 °C, though tunnelling would raise the true one. Their energies of reaction were 0.03 to 0.05 eV off (4 to 8%). At 26 bonds in films, none of them a sulphide or selenide, our second DFT code agreed in r²SCAN+rVV10 to about 0.01 eV (1 to 2%). So did a 2×2×2 mesh, but for In₂O₃ and silicon's Si–Si, where it was 0.05 to 0.08 eV higher (3 to 13%). The search can miss the molecule's lowest pose near a bond, which leaves a barrier too low. The rest is by the learned potential. In a cell twice as wide, tops moved by 0.05 eV on average (3%) and products by 0.08 eV (13%), mostly down. The choice of random bonds leaves a typical value unsure by about 0.2 eV (11% of a top, and 27% of an energy of reaction), and a lowest value depends on these cells' few most strained bonds. In eight cases of silicon's compounds with no metal, a search with twice the effort moved no lowest or median top or energy of reaction by over 0.07 eV (7% of their mean size).", "definitions": "The molecule H–Y splits across one of the film's bonds M–X, to give M–Y and X–H. Here M is Ge, X is Se, and Y is the molecule's Cl. Energies over the free gas include the strain of making room in a cell of fixed volume, which a surface would spare, and which can outweigh the bonds' own energies in a dense film or for a large molecule. The molecule reacts alone, inside the film. A second molecule, a surface, a charge or a radical can lower the barrier greatly. Other reactions, as where H goes to an atom that isn't bonded to M, weren't searched, and may be easier or end lower. These products too may lie lower once they have moved further apart. The top is the path's highest saddle, and the barrier counts from the lowest minimum found before it, which is usually the intact molecule near the bond or bound to M. Its way through the film to that minimum isn't included, and may be the slower step. The potential also proposed other forms of the molecule and of the products near the path's two ends, and the ways between those and the path weren't followed. The energy of reaction is that of the products' lowest form found. Where the film relaxed lower once the gas was taken away, energies count from that. Rates are for one bond, by harmonic transition-state theory, with no tunnelling or back reaction. Only the molecule, M, X and X's own H vibrate, none more softly than 60 cm⁻¹. A prefactor goes with the barrier as given, and so holds the zero-point term. The rate at 1 bar is the rate once there times the chance that a molecule is there, in equilibrium with an ideal gas, and free energies have each gas at 1 bar. The film needn't last at these temperatures.", "search": "The cells have 365 such bonds. The potential searched 24 at random, and 24 more whose tops or products were their cell's lowest in a quicker look at the rest. At the random ones it found products that didn't last at 9, other bonds reacting too or instead at 5, a saddle at 5, no path at 3, the molecule falling apart once it was put there at 1 and the molecule splitting at another bond first at 1. Those counts aren't DFT's.", "summary_eV": {"the lowest top over the free gas": {"r²SCAN+rVV10": 0.24, "r²SCAN": 0.52, "rev-vdW-DF2": 0.13, "PBE0-D3(BJ)": 0.3, "note": "Of the 6 bonds studied, the molecule splits at another bond first at 1. M and X stay bonded."}, "the barrier at the bond with the lowest top": {"r²SCAN+rVV10": 0.82, "r²SCAN": 0.82, "rev-vdW-DF2": 0.69, "PBE0-D3(BJ)": 0.91, "note": "Of the 6 bonds studied, the molecule splits at another bond first at 1. M and X stay bonded."}, "the lowest energy of reaction": {"r²SCAN+rVV10": -0.15, "r²SCAN": 0.14, "rev-vdW-DF2": -0.05, "PBE0-D3(BJ)": -0.22}, "a typical top over the free gas": {"r²SCAN+rVV10": 1.01, "r²SCAN": 1.31, "rev-vdW-DF2": 0.84, "PBE0-D3(BJ)": 1.06, "note": "It's over 3 bonds. The potential found a path of this reaction's own at only 6 of 24 random bonds. M and X stay bonded at 2 of them. A doubt at one of them: The path's stretches weren't all joined by saddles' own descents, so it may have a further hump."}, "a typical barrier": {"r²SCAN+rVV10": 0.86, "r²SCAN": 0.87, "rev-vdW-DF2": 0.68, "PBE0-D3(BJ)": 1.0, "note": "It's over 3 bonds. The potential found a path of this reaction's own at only 6 of 24 random bonds. M and X stay bonded at 2 of them. A doubt at one of them: The path's stretches weren't all joined by saddles' own descents, so it may have a further hump."}, "a typical energy of reaction": {"r²SCAN+rVV10": 0.82, "r²SCAN": 1.12, "rev-vdW-DF2": 0.71, "PBE0-D3(BJ)": 0.82, "note": "It's over 3 bonds. The potential found a path of this reaction's own at only 6 of 24 random bonds. M and X stay bonded at 2 of them."}}, "methods_agree_on": {"the sign of the lowest energy of reaction": false, "the sign of a typical energy of reaction": true, "the order of the bonds' tops": true, "the order of their energies of reaction": false}, "bonds": [{"cell": 1, "atoms_M_and_X": [1, 66], "chosen_for": "being typical", "outcome": "The path has one saddle. M and X stay bonded in the products.", "over_the_free_gas_and_the_bare_film_eV": {"before the top": {"r²SCAN+rVV10": 0.28, "r²SCAN": 0.57, "rev-vdW-DF2": 0.25, "PBE0-D3(BJ)": 0.25}, "top": {"r²SCAN+rVV10": 0.92, "r²SCAN": 1.22, "rev-vdW-DF2": 0.84, "PBE0-D3(BJ)": 0.91}, "products": {"r²SCAN+rVV10": 0.59, "r²SCAN": 0.88, "rev-vdW-DF2": 0.53, "PBE0-D3(BJ)": 0.56}}, "barrier_eV": {"r²SCAN+rVV10": 0.64, "r²SCAN": 0.65, "rev-vdW-DF2": 0.59, "PBE0-D3(BJ)": 0.67}, "r²SCAN+rVV10": {"zero-point_energies_to_add_eV": {"before the top": 0.04, "top": -0.04, "products": 0.05}, "top's_imaginary_wavenumber_with_the_rest_of_the_film_held_per_cm": 363, "bare_film": {"M's_neighbours_Å": "Se 2.43, Se 2.57, Ge 2.58", "X's_neighbours_Å": "Ge 2.43, Ge 2.45", "angles_at_X_from_M_degrees": [104], "distances_Å": {"M–X": 2.43}, "Bader_charges": {"M": 0.55, "X": -0.69}, "gap_at_Γ_eV": {"r²SCAN+rVV10": 1.0, "PBE0-D3(BJ)": 1.99}}, "before the top": {"distances_Å": {"M–X": 2.43, "M–Y": 5.03, "Y–H": 1.34, "X–H": 4.91}, "Bader_charges": {"M": 0.55, "X": -0.7, "Y": -0.41, "H": 0.32}, "Y's_neighbours_Å": "H 1.34", "gap_at_Γ_eV": {"r²SCAN+rVV10": 0.94, "PBE0-D3(BJ)": 1.93}}, "top": {"distances_Å": {"M–X": 2.52, "M–Y": 3.12, "Y–H": 1.67, "X–H": 1.68}, "Bader_charges": {"M": 0.6, "X": -0.56, "Y": -0.59, "H": 0.22}, "gap_at_Γ_eV": {"r²SCAN+rVV10": 0.95, "PBE0-D3(BJ)": 1.94}}, "products": {"distances_Å": {"M–X": 2.62, "M–Y": 2.38, "Y–H": 2.99, "X–H": 1.49}, "Bader_charges": {"M": 0.71, "X": -0.27, "Y": -0.63, "H": -0.04}, "Y's_neighbours_Å": "Ge 2.38", "gap_at_Γ_eV": {"r²SCAN+rVV10": 0.97, "PBE0-D3(BJ)": 1.96}}, "atoms_about_M_at_the_top_Å": "Ge(M) 0.00 0.00 0.00; Se(X) -0.05 1.94 -1.61; Se -0.38 1.24 2.19; Ge -2.55 -0.22 -0.29; H(H) -0.79 0.63 -2.37; Cl(Y) -1.21 -0.94 -2.72; Ge -1.69 3.62 -0.62; Se 0.77 0.67 -4.66", "rates": {"25 °C": {"log10_prefactor_per_s": 13.9, "log10_rate_once_there_per_s": 3.0, "log10_rate_at_1_bar_per_s": -9.6, "its_range_over_the_methods": [-14.6, -8.2], "free_energy_of_reaction_eV": 1.05}, "400 °C": {"log10_prefactor_per_s": 13.3, "log10_rate_once_there_per_s": 8.5, "log10_rate_at_1_bar_per_s": -1.2, "its_range_over_the_methods": [-3.5, -0.6], "free_energy_of_reaction_eV": 1.59}, "900 °C": {"log10_prefactor_per_s": 13.2, "log10_rate_once_there_per_s": 10.4, "log10_rate_at_1_bar_per_s": 1.8, "its_range_over_the_methods": [0.5, 2.2], "free_energy_of_reaction_eV": 2.27}}}}, {"cell": 1, "atoms_M_and_X": [16, 58], "chosen_for": "being typical", "no_result": "r²SCAN+rVV10 gave no result here. The search hadn't ended after 80 DFT calculations."}, {"cell": 1, "atoms_M_and_X": [27, 86], "chosen_for": "a low top", "outcome": "The path has one saddle. The barrier counts from another minimum of the molecule's, which lies 0.04 eV under the path's start. M and X stay bonded in the products.", "over_the_free_gas_and_the_bare_film_eV": {"before the top": {"r²SCAN+rVV10": -0.58, "r²SCAN": -0.3, "rev-vdW-DF2": -0.56, "PBE0-D3(BJ)": -0.61}, "top": {"r²SCAN+rVV10": 0.24, "r²SCAN": 0.52, "rev-vdW-DF2": 0.13, "PBE0-D3(BJ)": 0.3}, "products": {"r²SCAN+rVV10": 0.08, "r²SCAN": 0.37, "rev-vdW-DF2": -0.09, "PBE0-D3(BJ)": 0.13}}, "barrier_eV": {"r²SCAN+rVV10": 0.82, "r²SCAN": 0.82, "rev-vdW-DF2": 0.69, "PBE0-D3(BJ)": 0.91}, "r²SCAN+rVV10": {"zero-point_energies_to_add_eV": {"before the top": 0.04, "top": 0.0, "products": 0.04}, "top's_imaginary_wavenumber_with_the_rest_of_the_film_held_per_cm": 193, "bare_film": {"M's_neighbours_Å": "Se 2.41, Ge 2.49, Ge 2.50, Ge 2.55", "X's_neighbours_Å": "Ge 2.41, Ge 2.46", "angles_at_X_from_M_degrees": [113], "distances_Å": {"M–X": 2.41}, "Bader_charges": {"M": 0.29, "X": -0.61}, "gap_at_Γ_eV": {"r²SCAN+rVV10": 1.0, "PBE0-D3(BJ)": 1.99}}, "before the top": {"distances_Å": {"M–X": 2.42, "M–Y": 4.18, "Y–H": 1.31, "X–H": 3.54}, "Bader_charges": {"M": 0.3, "X": -0.61, "Y": -0.39, "H": 0.33}, "Y's_neighbours_Å": "H 1.31", "gap_at_Γ_eV": {"r²SCAN+rVV10": 1.01, "PBE0-D3(BJ)": 2.01}}, "top": {"distances_Å": {"M–X": 2.55, "M–Y": 2.69, "Y–H": 2.05, "X–H": 1.53}, "Bader_charges": {"M": 0.48, "X": -0.34, "Y": -0.65, "H": 0.11}, "gap_at_Γ_eV": {"r²SCAN+rVV10": 0.98, "PBE0-D3(BJ)": 1.99}}, "products": {"distances_Å": {"M–X": 2.57, "M–Y": 2.28, "Y–H": 2.91, "X–H": 1.49}, "Bader_charges": {"M": 0.64, "X": -0.24, "Y": -0.6, "H": 0.01}, "Y's_neighbours_Å": "Ge 2.28", "gap_at_Γ_eV": {"r²SCAN+rVV10": 0.97, "PBE0-D3(BJ)": 1.96}}, "atoms_about_M_at_the_top_Å": "Ge(M) 0.00 0.00 0.00; Ge 0.09 -2.40 -0.74; Se(X) 2.16 0.18 1.36; Ge -1.72 1.85 0.44; Ge 1.28 0.75 -2.18; H(H) 1.12 -0.15 2.43; Cl(Y) -0.84 -0.77 2.44; Ge 3.34 -2.10 1.63", "rates": {"25 °C": {"log10_prefactor_per_s": 13.0, "log10_rate_once_there_per_s": -0.8, "log10_rate_at_1_bar_per_s": -0.8, "its_range_over_the_methods": [-3.1, 1.3], "free_energy_of_reaction_eV": 0.52}, "400 °C": {"log10_prefactor_per_s": 12.7, "log10_rate_once_there_per_s": 6.5, "log10_rate_at_1_bar_per_s": 4.0, "its_range_over_the_methods": [1.9, 4.8], "free_energy_of_reaction_eV": 1.03}, "900 °C": {"log10_prefactor_per_s": 12.6, "log10_rate_once_there_per_s": 9.0, "log10_rate_at_1_bar_per_s": 4.9, "its_range_over_the_methods": [3.7, 5.4], "free_energy_of_reaction_eV": 1.68}}}}, {"cell": 2, "atoms_M_and_X": [16, 65], "chosen_for": "being typical", "outcome": "The path has 2 saddles. The barrier counts from another minimum of the molecule's, which lies 0.03 eV under the path's start. With the rest of the film held, the reacting atoms have no unstable vibration at the top, so their softest stands in for it, and any rate is rougher.", "over_the_free_gas_and_the_bare_film_eV": {"before the top": {"r²SCAN+rVV10": 0.12, "r²SCAN": 0.41, "rev-vdW-DF2": 0.2, "PBE0-D3(BJ)": -0.06}, "top": {"r²SCAN+rVV10": 0.9, "r²SCAN": 1.2, "rev-vdW-DF2": 0.79, "PBE0-D3(BJ)": 0.84}, "products": {"r²SCAN+rVV10": 0.81, "r²SCAN": 1.11, "rev-vdW-DF2": 0.77, "PBE0-D3(BJ)": 0.67}}, "barrier_eV": {"r²SCAN+rVV10": 0.78, "r²SCAN": 0.79, "rev-vdW-DF2": 0.59, "PBE0-D3(BJ)": 0.9}, "r²SCAN+rVV10": {"zero-point_energies_to_add_eV": {"before the top": 0.04, "top": 0.04, "products": 0.05}, "each_step's_start,_saddle_and_end_over_the_path's_start,_at_the_search's_settings,_eV": [[0.0, 0.28, 0.25], [0.35, 0.75, 0.7]], "bare_film": {"M's_neighbours_Å": "Se 2.35, Se 2.36, Se 2.40, Se 2.47", "X's_neighbours_Å": "Ge 2.35, Ge 2.40", "angles_at_X_from_M_degrees": [98], "distances_Å": {"M–X": 2.4}, "Bader_charges": {"M": 0.94, "X": -0.54}, "gap_at_Γ_eV": {"r²SCAN+rVV10": 0.9, "PBE0-D3(BJ)": 1.92}}, "before the top": {"distances_Å": {"M–X": 2.39, "M–Y": 3.99, "Y–H": 1.33, "X–H": 2.94}, "Bader_charges": {"M": 0.94, "X": -0.53, "Y": -0.42, "H": 0.33}, "Y's_neighbours_Å": "H 1.33", "gap_at_Γ_eV": {"r²SCAN+rVV10": 0.99, "PBE0-D3(BJ)": 2.01}}, "top": {"distances_Å": {"M–X": 2.58, "M–Y": 2.75, "Y–H": 2.64, "X–H": 1.49}, "Bader_charges": {"M": 0.99, "X": -0.13, "Y": -0.65, "H": 0.01}, "gap_at_Γ_eV": {"r²SCAN+rVV10": 0.73, "PBE0-D3(BJ)": 1.73}}, "products": {"distances_Å": {"M–X": 3.36, "M–Y": 2.25, "Y–H": 2.8, "X–H": 1.48}, "Bader_charges": {"M": 1.11, "X": -0.2, "Y": -0.58, "H": -0.04}, "Y's_neighbours_Å": "Ge 2.25", "gap_at_Γ_eV": {"r²SCAN+rVV10": 0.79, "PBE0-D3(BJ)": 1.78}}, "atoms_about_M_at_the_top_Å": "Ge(M) 0.00 0.00 0.00; Se 2.13 -0.96 0.36; Se -0.72 -0.10 -2.26; Se -1.92 -1.13 1.25; Se(X) -0.09 1.41 2.16; Cl(Y) 0.76 2.54 -0.74; H(H) -0.68 2.59 1.47; Ge 2.23 2.24 1.92; Ge 2.84 1.67 -2.43; Se -2.57 3.31 -0.49", "rates": {"25 °C": {"log10_prefactor_per_s": 12.6, "log10_rate_once_there_per_s": -0.6, "log10_rate_at_1_bar_per_s": -10.5, "its_range_over_the_methods": [-15.7, -8.7], "free_energy_of_reaction_eV": 1.29}, "400 °C": {"log10_prefactor_per_s": 12.6, "log10_rate_once_there_per_s": 6.8, "log10_rate_at_1_bar_per_s": -1.8, "its_range_over_the_methods": [-4.1, -1.0], "free_energy_of_reaction_eV": 1.84}, "900 °C": {"log10_prefactor_per_s": 12.6, "log10_rate_once_there_per_s": 9.3, "log10_rate_at_1_bar_per_s": 1.4, "its_range_over_the_methods": [0.0, 1.8], "free_energy_of_reaction_eV": 2.54}}}, "doubts": ["Some of these results are doubtful; see the notes after them."], "notes_on_the_results": {"doubts": ["The path's stretches weren't all joined by saddles' own descents, so it may have a further hump."]}}, {"cell": 2, "atoms_M_and_X": [35, 98], "chosen_for": "a low top", "outcome": "The path has one saddle. M and X stay bonded in the products.", "over_the_free_gas_and_the_bare_film_eV": {"before the top": {"r²SCAN+rVV10": 0.05, "r²SCAN": 0.34, "rev-vdW-DF2": 0.03, "PBE0-D3(BJ)": 0.05}, "top": {"r²SCAN+rVV10": 0.32, "r²SCAN": 0.61, "rev-vdW-DF2": 0.3, "PBE0-D3(BJ)": 0.29}, "products": {"r²SCAN+rVV10": 0.06, "r²SCAN": 0.35, "rev-vdW-DF2": 0.1, "PBE0-D3(BJ)": 0.0}}, "barrier_eV": {"r²SCAN+rVV10": 0.27, "r²SCAN": 0.27, "rev-vdW-DF2": 0.27, "PBE0-D3(BJ)": 0.24}, "r²SCAN+rVV10": {"zero-point_energies_to_add_eV": {"before the top": 0.03, "top": -0.03, "products": 0.05}, "top's_imaginary_wavenumber_with_the_rest_of_the_film_held_per_cm": 150, "bare_film": {"M's_neighbours_Å": "Se 2.50, Se 2.55", "X's_neighbours_Å": "Ge 2.36, Ge 2.55", "angles_at_X_from_M_degrees": [107], "distances_Å": {"M–X": 2.55}, "Bader_charges": {"M": 0.72, "X": -0.62}, "gap_at_Γ_eV": {"r²SCAN+rVV10": 0.9, "PBE0-D3(BJ)": 1.92}}, "before the top": {"distances_Å": {"M–X": 2.7, "M–Y": 3.81, "Y–H": 1.36, "X–H": 2.01}, "Bader_charges": {"M": 0.73, "X": -0.63, "Y": -0.46, "H": 0.31}, "Y's_neighbours_Å": "H 1.36", "gap_at_Γ_eV": {"r²SCAN+rVV10": 0.84, "PBE0-D3(BJ)": 1.85}}, "top": {"distances_Å": {"M–X": 2.77, "M–Y": 2.7, "Y–H": 1.63, "X–H": 1.66}, "Bader_charges": {"M": 0.83, "X": -0.51, "Y": -0.55, "H": 0.23}, "gap_at_Γ_eV": {"r²SCAN+rVV10": 0.89, "PBE0-D3(BJ)": 1.9}}, "products": {"distances_Å": {"M–X": 2.76, "M–Y": 2.32, "Y–H": 2.87, "X–H": 1.48}, "Bader_charges": {"M": 0.87, "X": -0.24, "Y": -0.63, "H": 0.0}, "Y's_neighbours_Å": "Ge 2.32", "gap_at_Γ_eV": {"r²SCAN+rVV10": 0.84, "PBE0-D3(BJ)": 1.86}}, "atoms_about_M_at_the_top_Å": "Ge(M) 0.00 0.00 0.00; Se 1.89 -1.63 0.11; H(H) 0.85 0.24 -2.47; Cl(Y) -0.22 -0.99 -2.51; Se(X) 1.47 1.59 -1.73; Ge -0.13 2.93 -2.92", "rates": {"25 °C": {"log10_prefactor_per_s": 13.4, "log10_rate_once_there_per_s": 8.9, "log10_rate_at_1_bar_per_s": 0.5, "its_range_over_the_methods": [-4.6, 1.0], "free_energy_of_reaction_eV": 0.53}, "400 °C": {"log10_prefactor_per_s": 13.0, "log10_rate_once_there_per_s": 11.0, "log10_rate_at_1_bar_per_s": 3.1, "its_range_over_the_methods": [0.9, 3.4], "free_energy_of_reaction_eV": 1.08}, "900 °C": {"log10_prefactor_per_s": 12.9, "log10_rate_once_there_per_s": 11.7, "log10_rate_at_1_bar_per_s": 4.3, "its_range_over_the_methods": [3.0, 4.4], "free_energy_of_reaction_eV": 1.78}}}}, {"cell": 2, "atoms_M_and_X": [38, 83], "chosen_for": "low products", "outcome": "By the potential, the molecule splits at another bond first, so only these products are given, as DFT relaxed them from the potential's.", "over_the_free_gas_and_the_bare_film_eV": {"products": {"r²SCAN+rVV10": -0.15, "r²SCAN": 0.14, "rev-vdW-DF2": -0.05, "PBE0-D3(BJ)": -0.22}}, "r²SCAN+rVV10": {"zero-point_energies_to_add_eV": {"products": 0.06}, "bare_film": {"M's_neighbours_Å": "Se 2.48, Ge 2.49, Ge 2.51, Se 2.52", "X's_neighbours_Å": "Ge 2.43, Ge 2.48", "angles_at_X_from_M_degrees": [86], "distances_Å": {"M–X": 2.48}, "Bader_charges": {"M": 0.43, "X": -0.54}, "gap_at_Γ_eV": {"r²SCAN+rVV10": 0.9, "PBE0-D3(BJ)": 1.92}}, "products": {"distances_Å": {"M–X": 4.25, "M–Y": 2.2, "Y–H": 4.58, "X–H": 1.48}, "Bader_charges": {"M": 0.6, "X": -0.12, "Y": -0.58, "H": -0.07}, "Y's_neighbours_Å": "Ge 2.20", "other_bonds_changed": {"made": {"Ge–Se": 1}}, "gap_at_Γ_eV": {"r²SCAN+rVV10": 0.95, "PBE0-D3(BJ)": 1.93}}, "atoms_about_M_in_the_products_Å": "Ge(M) 0.00 0.00 0.00; Cl(Y) 0.95 -1.98 0.02; Ge 1.36 1.56 1.32; Ge -2.37 -0.36 0.56; Se 0.64 1.12 -2.17; Ge 2.97 0.39 -2.70; Se(X) 2.78 -2.01 -2.50; Ge 0.44 -2.60 -3.85; H(H) 3.51 -2.14 -3.78; Se 6.18 -1.37 -2.81", "rates": {"25 °C": {"free_energy_of_reaction_eV": 0.34}, "400 °C": {"free_energy_of_reaction_eV": 0.9}, "900 °C": {"free_energy_of_reaction_eV": 1.61}}}}, {"cell": 3, "atoms_M_and_X": [33, 64], "chosen_for": "being typical", "outcome": "The path has 2 saddles. The barrier counts from another minimum of the molecule's, which lies 0.20 eV under the path's start. With the rest of the film held, the reacting atoms have no unstable vibration at the top, so their softest stands in for it, and any rate is rougher. The products' lowest form is 0.08 eV under the path's own end. M and X stay bonded in the products.", "over_the_free_gas_and_the_bare_film_eV": {"before the top": {"r²SCAN+rVV10": 0.05, "r²SCAN": 0.33, "rev-vdW-DF2": 0.05, "PBE0-D3(BJ)": -0.03}, "top": {"r²SCAN+rVV10": 1.21, "r²SCAN": 1.51, "rev-vdW-DF2": 0.9, "PBE0-D3(BJ)": 1.41}, "products": {"r²SCAN+rVV10": 1.07, "r²SCAN": 1.37, "rev-vdW-DF2": 0.83, "PBE0-D3(BJ)": 1.22}}, "barrier_eV": {"r²SCAN+rVV10": 1.16, "r²SCAN": 1.18, "rev-vdW-DF2": 0.85, "PBE0-D3(BJ)": 1.44}, "r²SCAN+rVV10": {"zero-point_energies_to_add_eV": {"before the top": 0.02, "top": 0.03, "products": 0.05}, "each_step's_start,_saddle_and_end_over_the_path's_start,_at_the_search's_settings,_eV": [[0.0, 0.58, 0.56], [0.56, 0.96, 0.91]], "bare_film": {"M's_neighbours_Å": "Se 2.40, Se 2.45, Ge 2.50, Ge 2.52", "X's_neighbours_Å": "Ge 2.40, Ge 2.42", "angles_at_X_from_M_degrees": [96], "distances_Å": {"M–X": 2.4}, "Bader_charges": {"M": 0.44, "X": -0.52}, "gap_at_Γ_eV": {"r²SCAN+rVV10": 0.94, "PBE0-D3(BJ)": 1.97}}, "before the top": {"distances_Å": {"M–X": 2.39, "M–Y": 4.6, "Y–H": 1.39, "X–H": 3.44}, "Bader_charges": {"M": 0.44, "X": -0.5, "Y": -0.46, "H": 0.32}, "Y's_neighbours_Å": "H 1.39", "gap_at_Γ_eV": {"r²SCAN+rVV10": 0.93, "PBE0-D3(BJ)": 1.95}}, "top": {"distances_Å": {"M–X": 2.64, "M–Y": 2.82, "Y–H": 2.4, "X–H": 1.48}, "Bader_charges": {"M": 0.52, "X": -0.14, "Y": -0.62, "H": 0.02}, "other_bonds_changed": {"made": {"Ge–Cl(Y)": 1}}, "gap_at_Γ_eV": {"r²SCAN+rVV10": 0.82, "PBE0-D3(BJ)": 1.77}}, "products": {"distances_Å": {"M–X": 2.73, "M–Y": 2.41, "Y–H": 4.35, "X–H": 1.48}, "Bader_charges": {"M": 0.63, "X": -0.1, "Y": -0.6, "H": -0.05}, "Y's_neighbours_Å": "Ge 2.41", "gap_at_Γ_eV": {"r²SCAN+rVV10": 0.83, "PBE0-D3(BJ)": 1.81}}, "atoms_about_M_at_the_top_Å": "Ge(M) 0.00 0.00 0.00; Se -1.39 -0.89 1.93; Ge -0.52 -0.66 -2.40; Ge -0.55 2.49 -0.48; Se(X) 2.32 1.05 -0.70; Cl(Y) 2.01 -1.66 1.09; H(H) 3.15 -0.12 -0.36; Ge 2.44 2.41 1.38; Ge 2.21 -2.69 3.26; Se 5.81 0.44 0.39", "rates": {"25 °C": {"log10_prefactor_per_s": 12.5, "log10_rate_once_there_per_s": -7.1, "log10_rate_at_1_bar_per_s": -15.5, "its_range_over_the_methods": [-20.6, -10.4], "free_energy_of_reaction_eV": 1.54}, "400 °C": {"log10_prefactor_per_s": 12.8, "log10_rate_once_there_per_s": 4.1, "log10_rate_at_1_bar_per_s": -3.9, "its_range_over_the_methods": [-6.1, -1.6], "free_energy_of_reaction_eV": 2.08}, "900 °C": {"log10_prefactor_per_s": 12.9, "log10_rate_once_there_per_s": 7.9, "log10_rate_at_1_bar_per_s": 0.2, "its_range_over_the_methods": [-1.0, 1.5], "free_energy_of_reaction_eV": 2.76}}}}], "run_times": ["r²SCAN+rVV10 relaxation of the film alone, in VASP, 3 runs (104 atoms): 705 to 1,803 s each on 16 vCPUs (AMD EPYC, Intel Xeon).", "a search for the reaction's paths with the learned potential PET-MAD and D3(BJ), 3 runs (106 atoms): 3,510 to 5,830 s each on 8 vCPUs (AMD EPYC, Intel Xeon).", "r²SCAN+rVV10 search for the saddle and its two sides, in VASP, with the learned potential PET-MAD choosing the steps, 6 runs (106 atoms): 5,766 to 29,146 s each on 16 vCPUs (AMD EPYC, Intel Xeon).", "r²SCAN+rVV10 relaxation of the products, in VASP, with the learned potential PET-MAD choosing the steps, 7 runs (106 atoms): 729 to 2,069 s each on 16 vCPUs (AMD EPYC, Intel Xeon).", "single points in r²SCAN+rVV10, then rev-vdW-DF2, then r²SCAN, then PBE0-D3(BJ), in VASP, 20 runs (2 to 106 atoms): 176 to 14,568 s each on 16 vCPUs (AMD EPYC, Intel Xeon).", "r²SCAN+rVV10 vibrations of the reacting atoms, by finite differences, in VASP, 22 runs (104 to 106 atoms): 2,687 to 6,992 s each on 16 vCPUs (AMD EPYC, Intel Xeon).", "r²SCAN+rVV10 single points with no spin, opposed spins and as a triplet, in VASP, 11 runs (106 atoms): 1,937 to 2,737 s each on 16 vCPUs (AMD EPYC, Intel Xeon).", "r²SCAN+rVV10 relaxation of the film once the gas is taken out, in VASP, with the learned potential PET-MAD choosing the steps, 6 runs (104 atoms): 676 to 2,379 s each on 16 vCPUs (AMD EPYC, Intel Xeon).", "r²SCAN+rVV10 relaxation and vibrations of the free gas, in VASP (2 atoms): 303 s on 16 vCPUs (Intel Xeon)."]}